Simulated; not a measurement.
{"formula": "Ge7Si25", "space_group": "P1", "property": "Seebeck coefficient against doping and temperature", "of": {"carriers": "electrons"}, "method": {"name": "Boltzmann equation at a constant relaxation time, on r²SCAN's bands with spin–orbit coupling", "program": "The DFT code and BoltzTraP2 26.3.1", "known_error": "In our tests on 18 doped crystals with gaps under 1 eV in r²SCAN, it missed 76 measured coefficients by 24 μV/K in the median, and nine in ten by under 100. Our checks add no k-points between the lines that a note describes, so a value can occasionally be off by several times what they show, above all where many bands cross near an edge, as in a supercell."}, "notes": ["Each mass is that of one parabolic band with as many electrons and the same conductivity or Seebeck coefficient. Those are of the electrons alone, and count the undoped crystal's own among them.", "The values without an axis are for grains of all orientations side by side. In so low a symmetry the axes are the conductivity's principal ones, which are found anew at each doping and temperature.", "While one sign of carrier conducts, the coefficient depends on how the relaxation time changes with energy, and not on its length. The second set of values has scattering in proportion to the density of states, which in doped crystals missed measurements by more, nearly always falling short, and sometimes had the wrong sign.", "The highest power factor is sought among the dopings of 10¹⁷ to 10²¹ per cm³ that give the coefficient the carriers' own sign, and leave the Fermi level within 0.5 eV of the gap.", "Doping only moves the Fermi level in the static crystal's bands, which is crude at 10²¹ per cm³. Phonon drag and polarons are left out, and whether the crystal can be so doped or so heated isn't calculated."], "caution": "Some of these results are doubtful; see the notes after them.", "values": {"net_doping_per_cm3": [1e+18, 1e+19, 1e+20, 1e+21], "seebeck_coefficient_microvolt_per_K": {"300 K": [-519, -322, -136, -36], "600 K": [-588, -403, -211, -71], "900 K": [-142, -424, -262, -104]}, "seebeck_coefficient_with_scattering_by_density_of_states_microvolt_per_K": {"300 K": [-492, -294, -109, -17], "600 K": [-536, -362, -168, -35], "900 K": [-3, -358, -210, -57]}, "seebeck_coefficient_by_axis_microvolt_per_K": {"best conducting": {"300 K": [-512, -315, -129, -38], "600 K": [-578, -391, -198, -76], "900 K": [-100, -414, -267, -111]}, "second": {"300 K": [-525, -328, -141, -37], "600 K": [-593, -412, -221, -70], "900 K": [-150, -427, -254, null]}, "third": {"300 K": [-523, -326, -140, -31], "600 K": [-596, -408, -215, -65], "900 K": [-187, -431, -265, -101]}}, "conductivity_over_relaxation_time_1e18_per_ohm_m_s": {"300 K": [0.079, 0.79, 7.7, 59], "600 K": [0.075, 0.73, 7.1, 57], "900 K": [0.23, 0.71, 6.6, 56]}, "conductivity_over_relaxation_time_by_axis_1e18_per_ohm_m_s": {"best conducting": {"300 K": [0.097, 0.96, 9.0, 68], "600 K": [0.085, 0.83, 7.9, 66], "900 K": [0.26, 0.76, 7.0, 64]}, "second": {"300 K": [0.073, 0.73, 7.3, 55], "600 K": [0.074, 0.72, 7.2, 53], "900 K": [0.24, 0.74, 6.9, 51]}, "third": {"300 K": [0.067, 0.67, 6.6, 53], "600 K": [0.065, 0.64, 6.3, 53], "900 K": [0.2, 0.63, 6.0, 51]}}, "undoped_seebeck_coefficient_microvolt_per_K": {"300 K": 0, "600 K": 1, "900 K": 14}, "undoped_seebeck_coefficient_with_scattering_by_density_of_states_microvolt_per_K": {"300 K": 667, "600 K": 224, "900 K": 131}, "undoped_seebeck_coefficient_by_axis_microvolt_per_K": {"best conducting": {"300 K": 355, "600 K": 112, "900 K": 57}, "second": {"300 K": -182, "600 K": -50, "900 K": 2}, "third": {"300 K": -413, "600 K": null, "900 K": -33}}, "undoped_conductivity_over_relaxation_time_1e18_per_ohm_m_s": {"300 K": 5.8e-06, "600 K": 0.013, "900 K": 0.23}, "undoped_conductivity_over_relaxation_time_by_axis_1e18_per_ohm_m_s": {"best conducting": {"300 K": 7.5e-06, "600 K": 0.015, "900 K": 0.26}, "second": {"300 K": 6.2e-06, "600 K": 0.014, "900 K": 0.23}, "third": {"300 K": 3.7e-06, "600 K": 0.01, "900 K": 0.18}}, "undoped_carriers_of_each_sign_per_cm3": {"300 K": 36000000000000.0, "600 K": 8.7e+16, "900 K": 1.6e+18}, "fermi_level_above_the_conduction_band_bottom_eV": {"300 K": [-0.1, -0.03, 0.05, 0.27], "600 K": [-0.24, -0.12, 0.01, 0.26], "900 K": [-0.35, -0.23, -0.04, 0.24]}, "conductivity_mass_in_electron_masses": {"300 K": [0.36, 0.36, 0.37, 0.48], "600 K": [0.38, 0.38, 0.39, 0.49], "900 K": [0.42, 0.42, 0.43, 0.51]}, "seebeck_mass_in_electron_masses": {"300 K": [1.2, 1.2, 1.1, 1.2], "600 K": [1.1, 1.1, 1.1, 1.2], "900 K": [1.2, 1.2, 1.2, 1.3]}, "highest_power_factor_over_relaxation_time_1e10_W_per_m_K2_s": {"300 K": 14, "600 K": 35, "900 K": 62}, "doping_at_that_power_factor_per_cm3": {"300 K": 8e+19, "600 K": 2e+20, "900 K": 5e+20}, "seebeck_coefficient_at_that_power_factor_microvolt_per_K": {"300 K": -156, "600 K": -146, "900 K": -140}, "gap_of_these_bands_eV": 0.68}, "structure": {"cell": {"a": 6.721, "b": 6.722, "c": 15.523, "alpha": 90, "beta": 90, "gamma": 70.53}, "sites": [["Ge", "1a", 0, 0, 0], ["Ge", "1a", 0.0003, 0.5004, 0.1248], ["Ge", "1a", 0.3725, 0.873, 0.7513], ["Ge", "1a", 0.3789, 0.8723, 0.2521], ["Ge", "1a", 0.8712, 0.3775, 0.2544], ["Ge", "1a", 0.8729, 0.3722, 0.751], ["Ge", "1a", 0.9951, 0.9949, 0.2534], ["Si", "1a", -0.0001, 0.4999, 0.3804], ["Si", "1a", -0.0005, 0.4994, 0.625], ["Si", "1a", -0.0003, 0.4998, 0.8767], ["Si", "1a", 0.3733, 0.3736, 0.3782], ["Si", "1a", 0.373, 0.3732, 0.6259], ["Si", "1a", 0.3732, 0.3735, 0.8771], ["Si", "1a", 0.3729, 0.8734, 0.5022], ["Si", "1a", 0.3786, 0.8727, 0.0012], ["Si", "1a", 0.3792, 0.3729, 0.1258], ["Si", "1a", 0.4953, 0.4953, 0.2525], ["Si", "1a", 0.4949, 0.4948, 0.7514], ["Si", "1a", 0.5003, 0.0002, 0.1249], ["Si", "1a", 0.4998, -0.0002, 0.3795], ["Si", "1a", 0.4995, -0.0004, 0.625], ["Si", "1a", 0.4999, -0.0003, 0.8775], ["Si", "1a", 0.5, 0.4998, 0.0009], ["Si", "1a", 0.4995, 0.4995, 0.5021], ["Si", "1a", 0.8705, 0.8768, 0.1257], ["Si", "1a", 0.8716, 0.3773, 0.9991], ["Si", "1a", 0.8722, 0.8719, 0.3808], ["Si", "1a", 0.8722, 0.8718, 0.8747], ["Si", "1a", 0.8733, 0.3726, 0.5026], ["Si", "1a", 0.8728, 0.8726, 0.6259], ["Si", "1a", 0.9948, 0.9947, 0.7506], ["Si", "1a", 0.9995, 0.9994, 0.503]], "relaxed_in": "r²SCAN", "starting_structure": "a calculated one from the Open Quantum Materials Database"}, "ground_state": {"method": "r²SCAN", "program": "dft", "energy_above_hull_meV_per_atom": 6, "magnetic_order": "none"}, "notes_on_the_results": {"notes": ["The undoped crystal's own electrons and holes change the coefficient by 10 μV/K or more up to 10¹⁸ per cm³ at 600 K and up to 10¹⁹ at 900 K, and the second set's often at heavier doping and lower temperature too. Those values hang on the gap, and on giving electrons and holes the same relaxation time. r²SCAN usually makes a gap too narrow. HSE06 gives these bands a gap of 1.03 eV.", "The bands have a gap of 0.68 eV, against a gap of 0.71 eV without spin–orbit coupling.", "The sums count the calculated bands' states within 1.2 eV of the band edges, with BoltzTraP2's limit on the Fermi function's argument (fd._FD_XMAX) set to 60. For the second set, our script finds the mean squared velocity at each energy in bins of 0.005 meV, on up to eight randomly shifted k-meshes.", "BoltzTraP2 interpolated the bands from 2,098 k-points that symmetry leaves distinct, and misses further points near the edges by about 5 meV. The crystal's lattice planes lie up to 15.5 Å apart, so each k-point near a band edge was put on a line of 16 across the zone, at right angles to those planes. As a check, the sums were repeated with lines of half as many, and with a Fourier series that is smoother from one line to the next, each time with other random shifts. That changes the given tables of Seebeck coefficients and conductivities by 5% or less, with a coefficient's size taken as at least 86 μV/K and at most 500. Any that it changes by over 5%, or doesn't give, is null, as is an axis's coefficient wherever its conductivity is. So is any mass or power factor that rests on one, or itself changes by over 10%, or whose best doping isn't settled.", "The undoped values hang on the gap, and the coefficient above all on the assumption that electrons and holes have the same relaxation time. At 300 and 600 K they hold only for a perfect crystal, since a real one's defects can outnumber so few carriers.", "The remaining notes are on the crystal's structure and ground state.", "At its size, the gap in r²SCAN is typically 20 to 40% too narrow, by our tests, and can be under half the real one."]}, "run_times": {"this_property": ["r²SCAN+SOC single point with band energies, 6 runs (32 atoms, 32 k-points): from 95 s (bands at 31 k-points) to 3.9 min (bands at 136 k-points) on 16 vCPUs (AMD EPYC), summing to 19 min.", "r²SCAN+SOC single point with band energies, 9 runs (32 atoms, 32 k-points): from 5.4 min (bands at 171 k-points) to 11 min (bands at 172 k-points) on 16 vCPUs (Intel Xeon), summing to 68 min.", "BoltzTraP2, band interpolation and Boltzmann transport, 3 runs (32 atoms, 38 bands): from 60 s (1,230 irreducible k-points) to 97 s (2,098 irreducible k-points) on 4 vCPUs (AMD EPYC), summing to 4.1 min.", "Together these used 23 vCPU-hours."]}}